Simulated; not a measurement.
{"material": "amorphous SiO₂/largely crystalline HfO₂ with an oxide layer of 50% Ag and 50% Sn", "family": "dipole layers between amorphous silica and largely crystalline hafnia", "design": {"dopant": "Ag", "codopant": "Sn", "share": 50}, "added_cations_1e14_per_cm2": {"Ag": 3.63, "Sn": 3.63}, "method": "Learned potentials made this structure. NEP89 quenched the two films, and PET-MAD relaxed them, and then, with every mass set to 25 u, melted the middle of the stack at 5000 K, held it at 3200 K for 4.5 ps, cooled it to 1400 K in 9 ps and then to 100 K, and relaxed it. r²SCAN at 500 eV (PAW, Γ point, dipole correction) then relaxed it for up to 12 steps, towards 0.12 eV/Å. Atoms tagged 0 stayed where the potentials put them, and those tagged 2 moved as one body. The undoped stacks' and crystalline oxides' values were calculated beforehand in the DFT code, with the same PAW files. A threshold shift is the vacuum step of a blank, which is the same stack with a layer of HfO₂, less this stack's.", "check_against_measurements": "This method missed its check: for six elements, differences between mean shifts were 0.32 V off, where 0.25 was allowed and predicting no change gives 0.44. That supports a large change's direction, and not its size. The other quantities are unchecked. No measured shift was compared for Ag. No measured shift was compared for Sn.", "limits": "There is no silicon channel, gate metal or fixed charge, and the layer was put at the interface by hand. The potentials have no explicit long-range electrostatics. PET-MAD's energies favour large dipoles more than r²SCAN's do, so it probably exaggerates differences between layers. The slab's free faces can set its gap. The melt's height is fixed by an assumed volume for each oxide, which the added thickness mostly repeats.", "note": "This is one small glass. Its step scatters from glass to glass by 0.6 to 1.2 V, depending on the layer, so only the mean of many is a prediction. A state's shares are as the DFT code divides it among the atoms, and another division would give other shares.", "zero_of_the_shifts": "The blank only adds HfO₂ to HfO₂, which should shift nothing, yet its vacuum step lies 0.26 ± 0.05 V from that of the stack with no layer, for an unknown cause. So the zero of these shifts is unsure by about that much, and those from the blank were mostly more negative than the measured ones.", "threshold_shift_of_all_cells_V": {"mean": -0.548, "standard_error": 0.089, "cells": 108, "mean_from_the_stack_with_no_layer": -0.274}, "r2SCAN": {"vacuum_step_hafnia_less_silica_eV": -2.669, "slab_gap_eV": 1.166, "highest_filled_state_shares": {"O": 0.5, "Si": 0.03, "Hf": 0.0, "Sn": 0.0, "Ag": 0.46}, "lowest_empty_state_shares": {"O": 0.52, "Si": 0.01, "Hf": 0.05, "Sn": 0.2, "Ag": 0.23}, "threshold_shift_V": 1.671, "largest_force_left_eV_per_angstrom": 0.116, "dopants": {"Ag": {"effective_coordination_number": 2.7, "oxygen_bond_angstrom": 2.239, "share_of_its_oxygens_on_Si": 0.33, "share_of_its_oxygens_on_Hf": 0.44}, "Sn": {"effective_coordination_number": 4.64, "oxygen_bond_angstrom": 2.007, "share_of_its_oxygens_on_Si": 0.33, "share_of_its_oxygens_on_Hf": 0.61}}, "Si_O_Si_bridges": 44, "oxygens_on_one_Si": 8, "O_O_bonds": 0}, "structure_from_the_learned_potentials": {"cell_angstrom": [10.5, 10.5, 29.0], "elements": "O O Si Si Si Si O Si O O O Si O O O O O O O O Si Si Si Si O O O O O O O Si O O O O O O Si O Si O O O Si Si Si Si O O Si Si Si O O O Si O O O O O O Si Si Si O O O O O O Hf O O O Hf O Hf O O Hf Hf O Hf O O O O Hf O Hf Hf O O O O O O O O O O O O O O O O Hf O O Hf Hf O Hf O O O O Hf Hf Hf O Hf Hf Hf Hf O O O O O O Hf O O O O Hf Hf O O Hf O O Sn O O Ag Sn O O Sn O Ag Sn O Ag Ag O O", "tags": "010000111110011101010010010000100010011011011011111011111011000100110000112111222221222122211122112221212111111212222112121212211211222112112121111111111111111111", "positions_angstrom": [[1.488, 1.186, 7.001], [3.566, 1.511, 9.836], [5.208, 3.607, 6.345], [2.001, 6.512, 8.566], [0.108, 1.765, 7.696], [2.524, 10.424, 6.775], [0.167, 3.712, 11.15], [7.994, 0.886, 12.042], [3.369, 3.369, 11.676], [3.797, 0.742, 12.326], [6.935, 2.151, 12.153], [10.142, 4.735, 7.996], [2.964, 9.984, 8.294], [9.601, 8.806, 10.415], [4.724, 9.752, 10.416], [8.175, 0.193, 13.505], [0.076, 7.246, 5.202], [7.267, 2.118, 15.672], [6.92, 10.474, 6.214], [5.406, 9.484, 13.258], [5.449, 0.636, 6.548], [6.545, 5.991, 6.487], [4.145, 4.778, 11.559], [3.738, 6.014, 6.21], [5.057, 3.62, 7.962], [6.547, 3.734, 10.006], [7.717, 6.801, 5.731], [5.443, 2.107, 5.868], [2.614, 6.814, 5.378], [1.752, 9.341, 5.844], [2.334, 7.163, 9.986], [5.653, 4.68, 9.025], [9.348, 0.839, 7.186], [1.266, 7.563, 7.57], [7.114, 7.793, 10.408], [9.539, 5.99, 7.175], [3.376, 6.123, 7.795], [3.329, 8.528, 12.148], [9.447, 4.715, 10.78], [9.103, 8.836, 6.317], [4.368, 9.757, 12.022], [0.201, 1.74, 9.302], [10.342, 3.314, 7.215], [9.426, 1.492, 11.626], [6.82, 3.673, 11.597], [9.23, 7.217, 6.131], [3.085, 1.814, 11.353], [7.511, 0.666, 16.286], [4.509, 5.239, 10.046], [9.115, 4.424, 9.218], [0.184, 2.113, 10.876], [4.172, 0.146, 9.173], [2.442, 7.317, 11.589], [8.22, 4.452, 11.813], [9.891, 6.228, 10.893], [0.98, 7.712, 12.128], [9.958, 7.694, 11.542], [7.96, 9.428, 8.411], [1.514, 1.535, 11.554], [7.522, 10.392, 10.875], [6.523, 4.466, 5.919], [3.907, 4.44, 5.782], [3.986, 0.092, 6.028], [7.982, 9.052, 10.009], [1.427, 7.761, 5.953], [8.323, 10.082, 6.984], [5.593, 4.52, 12.326], [3.173, 5.944, 12.167], [5.176, 6.732, 6.02], [1.083, 5.178, 8.606], [6.45, 5.825, 8.138], [5.37, 0.556, 8.167], [7.416, 1.836, 19.727], [5.701, 8.202, 19.707], [7.604, 4.348, 21.976], [0.491, 5.874, 18.019], [5.908, 9.602, 18.254], [9.267, 5.761, 20.021], [7.604, 8.129, 23.355], [0.609, 6.882, 21.773], [4.104, 4.353, 21.985], [5.854, 5.464, 22.259], [4.102, 8.131, 23.361], [4.921, 2.625, 17.764], [5.854, 0.22, 22.268], [0.604, 4.352, 21.985], [9.354, 1.583, 23.748], [5.706, 2.952, 20.076], [2.353, 1.587, 23.755], [4.104, 2.883, 23.379], [5.854, 1.585, 23.745], [0.725, 7.116, 19.586], [7.602, 7.264, 19.733], [2.4, 0.451, 20.195], [2.354, 9.28, 23.792], [2.354, 4.032, 23.798], [0.758, 0.422, 18.057], [9.532, 8.342, 19.863], [9.35, 4.028, 23.797], [0.607, 9.606, 21.975], [4.096, 1.634, 21.792], [2.558, 8.16, 19.075], [2.352, 6.837, 23.739], [5.437, 7.985, 17.022], [7.602, 1.63, 21.79], [10.284, 3.193, 18.758], [8.947, 5.767, 16.359], [5.868, 5.71, 20.21], [7.288, 5.983, 18.2], [6.798, 6.588, 16.201], [7.515, 0.678, 17.982], [4.092, 6.882, 21.775], [9.456, 9.772, 18.346], [0.606, 8.13, 23.36], [5.856, 9.276, 23.787], [2.354, 0.226, 22.273], [7.604, 9.602, 21.969], [3.972, 2.321, 14.698], [4.051, 0.032, 18.205], [4.102, 9.607, 21.975], [2.313, 9.603, 17.682], [0.604, 2.883, 23.38], [4.075, 1.656, 19.579], [9.355, 6.833, 23.727], [0.837, 1.766, 19.629], [9.354, 5.463, 22.259], [2.354, 5.47, 22.264], [4.061, 6.838, 19.675], [5.948, 0.396, 20.032], [5.857, 4.029, 23.798], [2.505, 2.824, 19.261], [7.758, 8.647, 18.185], [5.852, 6.836, 23.726], [0.606, 1.635, 21.792], [7.604, 2.881, 23.376], [2.291, 5.879, 20.206], [9.31, 0.657, 19.97], [9.353, 9.273, 23.785], [5.374, 6.943, 14.629], [9.209, 4.757, 18.242], [9.355, 0.22, 22.268], [3.13, 9.196, 15.937], [7.602, 6.876, 21.771], [5.813, 4.392, 18.567], [7.654, 8.032, 15.248], [6.103, 10.318, 16.128], [4.955, 8.879, 15.134], [8.95, 7.872, 12.787], [4.203, 5.547, 18.223], [2.435, 3.692, 14.913], [0.169, 6.802, 16.145], [6.057, 4.648, 16.337], [7.69, 3.418, 18.524], [5.408, 2.84, 15.819], [0.206, 8.378, 14.992], [2.319, 4.362, 17.588], [9.003, 9.11, 14.342], [1.464, 5.537, 15.399], [3.396, 6.265, 14.961], [6.527, 7.237, 12.423], [0.421, 8.397, 17.692], [8.913, 10.355, 16.136]]}, "structure_after_r2SCAN": {"cell_angstrom": [10.5, 10.5, 29.0], "elements": "O O Si Si Si Si O Si O O O Si O O O O O O O O Si Si Si Si O O O O O O O Si O O O O O O Si O Si O O O Si Si Si Si O O Si Si Si O O O Si O O O O O O Si Si Si O O O O O O Hf O O O Hf O Hf O O Hf Hf O Hf O O O O Hf O Hf Hf O O O O O O O O O O O O O O O O Hf O O Hf Hf O Hf O O O O Hf Hf Hf O Hf Hf Hf Hf O O O O O O Hf O O O O Hf Hf O O Hf O O Sn O O Ag Sn O O Sn O Ag Sn O Ag Ag O O", "tags": "010000111110011101010010010000100010011011011011111011111011000100110000112111222221222122211122112221212111111212222112121212211211222112112121111111111111111111", "positions_angstrom": [[1.488, 1.186, 7.001], [3.561, 1.499, 9.859], [5.208, 3.607, 6.345], [2.001, 6.512, 8.566], [0.108, 1.765, 7.696], [2.524, 10.424, 6.775], [0.203, 3.758, 11.151], [7.983, 0.955, 11.966], [3.392, 3.327, 11.724], [3.729, 0.671, 12.337], [6.906, 2.186, 12.105], [10.142, 4.735, 7.996], [2.964, 9.984, 8.294], [9.649, 8.85, 10.406], [4.744, 9.746, 10.393], [8.233, 0.365, 13.463], [0.076, 7.246, 5.202], [7.587, 2.429, 15.461], [6.92, 10.474, 6.214], [5.58, 9.623, 13.126], [5.449, 0.636, 6.548], [6.545, 5.991, 6.487], [4.147, 4.744, 11.561], [3.738, 6.014, 6.21], [5.057, 3.62, 7.962], [6.58, 3.767, 9.994], [7.717, 6.801, 5.731], [5.443, 2.107, 5.868], [2.614, 6.814, 5.378], [1.752, 9.341, 5.844], [2.376, 7.163, 9.979], [5.653, 4.68, 9.025], [9.348, 0.839, 7.186], [1.266, 7.563, 7.57], [7.212, 7.764, 10.402], [9.539, 5.99, 7.175], [3.376, 6.123, 7.795], [3.5, 8.433, 12.172], [9.475, 4.758, 10.79], [9.103, 8.836, 6.317], [4.422, 9.748, 11.993], [0.253, 1.769, 9.293], [10.342, 3.314, 7.215], [9.388, 1.58, 11.517], [6.838, 3.717, 11.58], [9.23, 7.217, 6.131], [3.07, 1.781, 11.371], [7.824, 0.979, 16.081], [4.493, 5.198, 10.048], [9.126, 4.458, 9.238], [0.202, 2.165, 10.85], [4.172, 0.146, 9.173], [2.514, 7.309, 11.578], [8.242, 4.482, 11.822], [9.947, 6.26, 10.929], [1.07, 7.788, 12.094], [10.037, 7.745, 11.526], [7.96, 9.428, 8.411], [1.491, 1.553, 11.578], [7.535, 10.388, 10.865], [6.523, 4.466, 5.919], [3.907, 4.44, 5.782], [3.986, 0.092, 6.028], [8.022, 9.053, 9.999], [1.427, 7.761, 5.953], [8.323, 10.082, 6.984], [5.604, 4.533, 12.327], [3.156, 5.895, 12.16], [5.176, 6.732, 6.02], [1.083, 5.178, 8.606], [6.45, 5.825, 8.138], [5.37, 0.556, 8.167], [7.782, 2.176, 19.518], [6.08, 8.557, 19.56], [7.97, 4.728, 21.77], [0.852, 6.228, 17.788], [6.253, 9.952, 18.091], [9.643, 6.114, 19.812], [7.971, 8.509, 23.149], [0.975, 7.262, 21.567], [4.47, 4.734, 21.779], [6.221, 5.845, 22.053], [4.468, 8.512, 23.154], [5.303, 2.917, 17.6], [6.221, 0.601, 22.061], [0.97, 4.733, 21.779], [9.72, 1.963, 23.542], [6.07, 3.294, 19.9], [2.719, 1.968, 23.549], [4.47, 3.264, 23.173], [6.22, 1.965, 23.539], [1.106, 7.476, 19.363], [7.964, 7.629, 19.534], [2.752, 0.823, 20.003], [2.72, 9.66, 23.586], [2.72, 4.413, 23.592], [1.119, 0.784, 17.845], [9.918, 8.703, 19.652], [9.717, 4.408, 23.591], [0.973, 9.987, 21.769], [4.463, 2.015, 21.586], [2.928, 8.502, 18.845], [2.719, 7.218, 23.532], [5.76, 8.27, 16.944], [7.969, 2.01, 21.584], [10.66, 3.572, 18.544], [9.249, 6.185, 16.147], [6.228, 6.06, 20.012], [7.642, 6.315, 18.027], [7.124, 6.834, 16.052], [7.863, 1.033, 17.78], [4.458, 7.263, 21.568], [9.823, 10.13, 18.13], [0.972, 8.51, 23.154], [6.222, 9.656, 23.581], [2.72, 0.606, 22.067], [7.97, 9.983, 21.763], [4.247, 2.547, 14.605], [4.388, 0.353, 18.033], [4.469, 9.988, 21.769], [2.674, 9.936, 17.439], [0.97, 3.263, 23.174], [4.429, 1.999, 19.37], [9.722, 7.213, 23.521], [1.203, 2.126, 19.404], [9.72, 5.844, 22.053], [2.72, 5.85, 22.058], [4.436, 7.195, 19.446], [6.308, 0.748, 19.842], [6.223, 4.41, 23.592], [2.871, 3.18, 19.032], [8.112, 9.01, 18.016], [6.218, 7.216, 23.52], [0.972, 2.015, 21.586], [7.97, 3.261, 23.17], [2.661, 6.252, 20.001], [9.673, 1.023, 19.766], [9.719, 9.654, 23.579], [5.617, 7.092, 14.572], [9.568, 5.118, 18.04], [9.722, 0.6, 22.062], [3.516, 9.445, 15.755], [7.969, 7.257, 21.565], [6.171, 4.707, 18.396], [7.668, 8.464, 15.094], [6.389, 10.664, 15.993], [5.388, 9.09, 15.024], [9.081, 7.942, 12.809], [4.558, 5.848, 18.042], [2.661, 3.902, 14.66], [0.526, 7.133, 15.929], [6.418, 4.906, 16.186], [8.071, 3.776, 18.366], [5.72, 3.115, 15.64], [0.434, 8.732, 14.831], [2.688, 4.689, 17.301], [9.18, 9.331, 14.207], [1.664, 5.79, 15.104], [3.655, 6.443, 14.893], [6.558, 7.247, 12.364], [0.79, 8.749, 17.482], [9.219, 10.645, 15.956]]}, "run_times": ["melt and quench of 2 cells with the learned potential PET-MAD, 64 runs (162 atoms): 2,588 to 4,811 s each on 4 vCPUs (AMD EPYC, Intel Xeon).", "r²SCAN relaxation, 127 runs (162 atoms): 123 to 1,212 s each on 16 vCPUs (AMD EPYC, Intel Xeon).", "HSE06 single point, 3 runs (162 atoms): 427 to 565 s each on 16 vCPUs (AMD EPYC)."]}